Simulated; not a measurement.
{"film": "amorphous In–Ga–Zn oxide (In:Ga:Zn = 2:3:1)", "defect": "one added H", "method": "Plane-wave PAW DFT in VASP 6.6.1, with the potentials In_d, Ga_d_GW, Zn, O and H, at 450 eV, in a periodic amorphous cell of about 72 metal atoms, made self-consistent at the one k-point (¼, ¼, ¼). Each run begins with a rough one in PBEsol, which in a charged cell gives a BRMIX warning, as it starts from neutral atoms. Every run is a single point at a structure that r²SCAN relaxed in our DFT code, in a cell that a learned potential had quenched. A defect's structure is a minimum from a search about one site. It needn't be the lowest there, nor its charge the stable one. The cell has one defect for about 100 O, and a uniform background cancels any charge. Its O are matched to the perfect film's by the least movement, which also names any vacant site, and a distance from the defect is from the nearest of that site and its H. The O K edge is the absorption of X-rays by one O's 1s electron, in the dipole approximation, as the mean of three polarisations. The cell is made self-consistent, without spin, with a whole 1s electron or half of one taken from that O and from the cell, in the meta-GGA r²SCAN or LAK. With that density held, the empty levels are found at four special k-points. A line's energy is its level, plus the cost in total energy of the whole hole in the same functional, plus one constant for each method, which puts crystalline ZnO's highest peak at 537.6 eV, the median of seven published spectra, which span 1.1 eV. Lines are Gaussians, 1 eV wide at half height, and there are no vibrations or excitations of a second electron. Everything is for 528 to 548 eV. The edge is where the cross-section first reaches 0.25 Mb, the mean energy is weighted by it, and a peak is a maximum that stands out by 3% of the highest. An initial-state shift is the depth of r²SCAN's 1s level with no hole, less the mean in the perfect cell. For that, the levels of the half of the atoms that lie furthest from the defect are aligned with the perfect cell's. The O is the hydroxyl's, or at a vacancy the one within 4 Å whose level the vacancy changes most, up or down. It's compared with the O at the same site of the perfect film. A film's spectrum would be the mean over all its O. The initial-state shifts aren't corrected for the charged defect's periodic images or background. In, Ga and Zn count as bonded to O within 2.65, 2.35 and 2.5 Å, and to H within 2.45, 2.2 and 2.25, and H to O within 1.3.", "film's_making": "The film is modelled by 8 cubic, periodic and stoichiometric cells of 174 atoms, with no surface and no hydrogen of their own. A learned potential cooled each from a melt, at 10 K/ps from 1,900 to 700 K, at no pressure. r²SCAN relaxed the cells to zero pressure, though a cube keeps a shear stress of about 1 GPa, and aged them: it put a vacancy (neutral, and +2) or a proton at each O, or a hydride beside each metal atom, relaxed, undid that and relaxed again, and kept any form that was over 0.04 eV lower with no O–O or metal–metal bond. A wider search can still find lower ones. A sputtered or ALD film isn't made so, and its structure may differ.", "known_errors": "At three sites in r²SCAN with a whole hole, a 3×3×3 mesh in place of the four k-points changed the cross-section by 1% on average, and moved the edge and peaks by at most 0.1 eV, though a faint peak can come or go. No larger cell was tried, and no second code has repeated a spectrum.", "lab_check": "Six measured peaks of crystalline β-Ga₂O₃, In₂O₃ and Mg(OH)₂ were compared with our nearest ones. On the scale that we had fixed beforehand, from the highest peaks of ZnO and MgO, r²SCAN's with a whole hole were 1.0 eV off on average, or 30% of the peaks' spacing, which misses our bar of 15%. That matched different peaks of MgO, so after seeing the spectra we set the scale here on ZnO alone. On it the miss is 0.5 eV (15%) with a whole hole in either functional, which is no fresh test. Half a hole does as well on the oxides, but gives no separate first peak in the hydroxide. The heights weren't checked, and we found no measured spectrum of a film like these or of a defect.", "series": "O K edges: added H atoms in amorphous In–Ga–Zn oxide (In:Ga:Zn = 2:3:1)", "cell": {"name": "cell 3, site 137", "atoms_with_no_defect": "In24 Ga36 Zn12 O102", "side_Å": 12.95, "film's_density_g/cm³": 5.81}, "charge": "+1", "hydrogen_is": "a hydroxyl", "atoms_within_4_Å_of_the_defect_or_described_below,_by_their_numbers_in_this_cell,_xyz_in_Å": "H 174: 0.00 0.00 0.00; O 171: -0.03 0.93 0.29; O 163: -0.63 -1.83 -0.19; Ga 33: 0.42 -2.14 1.29; In 14: 0.50 2.29 -1.21; Ga 48: -2.37 -1.24 -0.36; O 138: 1.79 -1.46 -1.43; O 93: 0.33 0.65 -2.63; In 21: -2.01 1.66 1.19; Ga 36: 0.93 1.89 1.95; O 106: -2.49 0.10 -1.76; O 104: -0.65 1.15 2.77; O 114: 2.20 -1.76 1.27; O 162: -2.90 -0.21 1.04; Ga 27: 2.10 0.03 -2.36; O 122: 2.57 1.22 1.64; Ga 57: -1.25 -0.22 -3.14; O 79: -0.34 -1.76 2.93; O 153: -1.98 2.73 -0.75; O 132: 2.71 1.62 -1.46; O 137: 0.91 3.34 0.70; In 17: 0.39 -2.97 -1.95; Ga 41: 3.02 -2.45 -0.30", "O": "atom 171", "is": "a hydroxyl's O", "neighbours_(and_how_many_O_each_metal_has)": "In at 2.09 Å (6 O), Ga at 2.15 Å (5 O), In at 2.29 Å (6 O); H at 0.978 Å", "from_the_defect_Å": 0.98, "in_the_perfect_film": "Ga at 1.96 Å (4 O), Ga at 2.02 Å (5 O), In at 2.19 Å (6 O), In at 2.35 Å (6 O)", "moved_from_there_Å": 0.34, "initial-state_shift_in_r²SCAN_eV": 0.91, "of_which_the_change_from_the_perfect_film_eV": 0.61, "absorption_in_the_perfect_film": {"cross-section_in_Mb_at_every_0.5_eV_from_528_eV": {"r²SCAN, whole hole": "0.00 0.00 0.00 0.00 0.00 0.00 0.01 0.05 0.15 0.38 0.77 1.20 1.37 1.11 0.85 0.65 0.55 0.58 0.61 0.70 0.78 0.79 0.82 0.81 0.74 0.69 0.59 0.46 0.40 0.37 0.29 0.23 0.24 0.23 0.23 0.27 0.28 0.26 0.29 0.34 0.36", "r²SCAN, half a hole": "0.00 0.00 0.00 0.00 0.00 0.01 0.04 0.10 0.20 0.37 0.65 1.06 1.22 1.17 1.06 0.83 0.74 0.66 0.69 0.84 0.92 0.92 0.98 1.00 0.98 0.94 0.79 0.67 0.61 0.47 0.35 0.31 0.28 0.26 0.30 0.31 0.29 0.31 0.36 0.37 0.39", "LAK, whole hole": "0.00 0.00 0.00 0.00 0.00 0.00 0.01 0.05 0.16 0.38 0.76 1.17 1.33 1.09 0.84 0.64 0.55 0.58 0.60 0.68 0.74 0.74 0.76 0.76 0.69 0.66 0.58 0.45 0.39 0.36 0.29 0.24 0.23 0.22 0.23 0.26 0.27 0.26 0.30 0.35 0.36"}, "peaks_in_eV_(and_Mb)": {"r²SCAN, whole hole": "533.9 (1.37), 539.2 (0.83)", "r²SCAN, half a hole": "534.0 (1.22), 539.3 (1.00)", "LAK, whole hole": "533.9 (1.33), 539.2 (0.77)"}, "edge_eV": {"r²SCAN, whole hole": 532.25, "r²SCAN, half a hole": 532.17, "LAK, whole hole": 532.25}, "mean_energy_eV": {"r²SCAN, whole hole": 538.26, "r²SCAN, half a hole": 538.54, "LAK, whole hole": 538.26}}, "absorption_with_the_defect": {"cross-section_in_Mb_at_every_0.5_eV_from_528_eV": {"r²SCAN, whole hole": "0.00 0.00 0.00 0.00 0.00 0.00 0.00 0.00 0.00 0.01 0.05 0.16 0.35 0.65 0.97 1.07 0.95 0.92 0.93 1.01 1.12 1.05 0.89 0.87 0.85 0.82 0.77 0.65 0.59 0.56 0.50 0.47 0.42 0.33 0.29 0.29 0.29 0.27 0.26 0.30 0.34", "r²SCAN, half a hole": "0.00 0.00 0.00 0.00 0.00 0.00 0.00 0.00 0.01 0.03 0.09 0.18 0.33 0.57 0.79 0.80 0.73 0.64 0.60 0.70 0.93 1.07 1.09 1.12 1.14 1.23 1.14 1.00 0.90 0.81 0.75 0.68 0.55 0.43 0.38 0.35 0.33 0.30 0.32 0.36 0.40", "LAK, whole hole": "0.00 0.00 0.00 0.00 0.00 0.00 0.00 0.00 0.00 0.01 0.04 0.13 0.30 0.59 0.95 1.14 1.04 0.98 0.95 0.99 1.08 1.01 0.86 0.82 0.80 0.76 0.74 0.65 0.58 0.55 0.50 0.45 0.41 0.34 0.29 0.29 0.29 0.28 0.26 0.28 0.33"}, "peaks_in_eV_(and_Mb)": {"r²SCAN, whole hole": "535.4 (1.08), 538.1 (1.12)", "r²SCAN, half a hole": "535.2 (0.82), 540.5 (1.23)", "LAK, whole hole": "535.5 (1.14), 538.0 (1.09)"}, "edge_eV": {"r²SCAN, whole hole": 533.77, "r²SCAN, half a hole": 533.77, "LAK, whole hole": 533.88}, "mean_energy_eV": {"r²SCAN, whole hole": 539.4, "r²SCAN, half a hole": 540.08, "LAK, whole hole": 539.4}}, "change_from_the_perfect_film_eV": {"edge": {"r²SCAN, whole hole": 1.52, "r²SCAN, half a hole": 1.6, "LAK, whole hole": 1.63}, "mean energy": {"r²SCAN, whole hole": 1.15, "r²SCAN, half a hole": 1.54, "LAK, whole hole": 1.14}}, "run_times": ["r²SCAN ground state, with core levels and field gradients, in VASP, 2 runs (174 to 175 atoms): 753 to 784 s each on 16 vCPUs (AMD EPYC, Intel Xeon).", "r²SCAN single point with a core hole, and its absorption at that density, in VASP, 2 runs (174 to 175 atoms): 1,468 to 1,860 s each on 16 vCPUs (AMD EPYC).", "r²SCAN single point with half a core hole, and its absorption at that density, in VASP, 2 runs (174 to 175 atoms): 2,417 to 2,756 s each on 16 vCPUs (AMD EPYC, Intel Xeon).", "LAK single point with a core hole, and its absorption at that density, in VASP, 2 runs (174 to 175 atoms): 2,159 to 3,091 s each on 16 vCPUs (AMD EPYC, Intel Xeon).", "LAK ground state, with core levels and field gradients, in VASP, 2 runs (174 to 175 atoms): 700 to 747 s each on 16 vCPUs (AMD EPYC, Intel Xeon)."]}